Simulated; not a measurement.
{"formula": "SrMoON2", "space_group": "P2_1/c", "property": "Bader charges", "method": {"name": "r²SCAN, with Bader's analysis of the density", "program": "our DFT code", "known_error": "In our tests on over 100 crystals, our DFT code's and VASP's mean charges of an element differed by 0.01 e in the median, and by about 0.3 e at most, in perchlorates, where our DFT code's match a calculation with all the electrons."}, "notes": ["A Bader charge is not an oxidation state: in a salt it's usually smaller, and in an alloy it also counts how the atoms share the space.", "Our own script averages the atoms' charges, and gives any maximum of the density on a bond between two like atoms of a non-metal or metalloid to those atoms."], "values": {"mean_charges_e": {"Sr": 1.6, "Mo": 2.38, "O": -1.28, "N": -1.35}, "mean_basin_volumes_Å3": {"Sr": 15.9, "Mo": 9.7, "O": 12.6, "N": 13.8}}, "structure": {"cell": {"a": 8.027, "b": 8.225, "c": 11.302, "beta": 135.06}, "sites": [["Sr", "4e", -0.0045, 0.23, 0.5002], ["Sr", "4e", 0.4758, 0.2451, 0.9953], ["Mo", "4e", 0.0373, 0.5263, 0.2803], ["Mo", "4e", 0.4833, 0.0208, 0.2622], ["O", "4e", 0.2467, 0.0255, 0.755], ["O", "4e", 0.2405, 0.0367, 0.5076], ["N", "4e", 0.0369, 0.7418, 0.2734], ["N", "4e", 0.2647, 0.004, 0.2671], ["N", "4e", 0.2413, 0.0123, 0.002], ["N", "4e", 0.4702, 0.7334, 0.2274]], "relaxed_in": "r²SCAN", "starting_structure": "a calculated one from the Open Quantum Materials Database"}, "ground_state": {"method": "r²SCAN", "program": "our DFT code", "energy_above_hull_meV_per_atom": 6, "magnetic_order": "none"}, "notes_on_the_results": {"notes": ["The remaining notes are on the crystal's structure and ground state.", "At its size, the gap in r²SCAN is typically 20 to 40% too narrow, by our tests, and can be under half the real one."]}, "run_times": {"this_property": ["Our DFT code, r²SCAN single point with Bader charges (40 atoms, 90 k-points): 19 s on 16 vCPUs (AMD EPYC)."]}}